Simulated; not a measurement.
{"step": "SiFI3* → SiFI2* + I*", "face": "NiSi(111)", "about": "Part of a network of reactions for the thermal atomic layer deposition of NiSi on itself. The slab was cut from the crystal at rev-vdW-DF2's lattice (a = 5.156, b = 3.364, c = 5.600 Å), and is 8.2 Å thick, with its lowest 57% of atoms held and Ni and Si outermost. In rev-vdW-DF2 it had the lowest surface energy, by only 1 to 3%, of 39 endings of 9 low-index faces that aren't polar, each in its smallest cell, at chemical potentials midway between those of the film's equilibria with its two neighbouring solids. In rev-vdW-DF2's tests of this slab with Cl, CO and an adatom, a finer k-mesh than the energies' moved an energy of adsorption by up to 0.01 eV (0.8%), a wider cell (where the site was the same) by 0.009 eV (0.7%), and more held layers by 0.03 eV (2.3%), where the percentages are of those energies' mean size.", "method": "Plane-wave PAW DFT in our DFT code. rev-vdW-DF2 made the structures and vibrations, from starts that learned potentials proposed, and r²SCAN+rVV10, optB88-vdW and RPBE are single points on those structures. optB88-vdW is close kin to rev-vdW-DF2, so their agreement shows little, and RPBE has no dispersion, so it binds large fragments too weakly. A star marks what is adsorbed. Each fragment is alone in its cell on a clean face, where a film that grows is crowded and rough. Energies are electronic, with no zero-point energy unless they say so. The slab is Ni42Si48, with its lowest 51 atoms held, in a cell of 1.16 nm² by 27.5 Å, with a dipole correction. Its k-mesh is 2×2 shifted for structures and 3×3 shifted for energies, which are extrapolated from a Gaussian smearing of 0.2 eV. Each energy had a search for lower electronic states. rev-vdW-DF2's also tested for a magnet, and the other methods have spin only where it found one. Wavenumbers are with the slab held still, so by the reduced mass the stretch of a bond to one of its atoms is too low, by up to about half where that atom is much the lighter. Reactants and products are each at their lowest found, and apart, from runs that aren't among those timed here. For a metal complex that any cycle doses, a whole silane, H2, O2, O3 and N2O, that is only among the forms in which it lands from the gas. Free molecules and solids were relaxed in rev-vdW-DF2 too, in cells and meshes of their own, and each method has one cutoff for them and the slab. Atoms count as bonded within 1.22 times the sum of their covalent radii plus 0.1 Å, and hollows of different stacking aren't told apart.", "search": "The learned potential PET-MAD began 18 scans and 40 guesses with the bonds half made, and refined the lowest, which it also tried at 24 other places. Another learned potential climbed from 32 copies of the lowest tops. DFT tried 4 of the lowest paths, and a lower one may exist. Moves between sites and conformers are taken to be faster than the step. One calculator jumped between all these structures, which is the likely cause of any warning on its trajectory's energy.", "known_errors": ["Against 15 barriers of small molecules on Ru, Rh, Ir and NiAl, derived from measurements (three are those of functionals that match molecular beams, one of them RPBE), the mean absolute error was 0.41 eV (46% of the mean size) in rev-vdW-DF2, 0.50 (55%) in r²SCAN+rVV10, 0.35 (39%) in optB88-vdW and 0.16 (18%) in RPBE. On average rev-vdW-DF2 put the 7 from the gas 0.56 eV (77%) too low, the 5 splittings on the surface 0.29 eV (31%) too low and the 3 recombinations 0.28 eV (22%) too high. In rev-vdW-DF2, 29 differences between them of over 0.2 eV (0.87 on average) were 58% off, and 86% had the right sign. So rev-vdW-DF2 missed our pass mark (0.2 eV and 25%, with differences under 50% off and 85% right in sign). RPBE met it. Trends between faces are barely tested. No measured case had a halogen, a precursor or a large ligand, or was on Mo or a silicide.", "A random 162 steps were searched again on PET-MAD alone, about three times as hard and from another seed. In rev-vdW-DF2 its top was over 0.1 eV lower (about 14% of a typical barrier) in 24, and that much higher in 11. Only 10 of the lower ones were converged saddles that lead to the products, and those were at most 0.5 eV lower.", "As a test of the program alone, VASP made r²SCAN+rVV10 single points on the same structures for 1099 steps of smaller fragments without spin. Its barriers differed from our DFT code's by a mean 0.004 eV (0.6% of their mean size), and by at most 0.03."], "outcome": "The top is a saddle that was converged on DFT's forces, with a negative curvature along its mode. DFT relaxations from its two sides gave the structures before and after it. Those could stop at 0.05 eV/Å, so either may be a shelf and no true minimum.", "top_above_the_reactants_eV": {"rev-vdW-DF2": 0.12, "r²SCAN+rVV10": 0.24, "optB88-vdW": 0.14, "RPBE": 0.26, "range": "0.14 eV, 74% of their mean size (0.12 eV without RPBE)"}, "top_above_the_free_molecule_eV": {"rev-vdW-DF2": -0.61, "r²SCAN+rVV10": -0.53, "optB88-vdW": -0.69, "RPBE": 0.56, "range": "1.25 eV, 209% of their mean size (0.16 eV without RPBE)", "signs": "differ, but only by RPBE's"}, "reaction_energy_eV": {"rev-vdW-DF2": -1.8, "r²SCAN+rVV10": -1.94, "optB88-vdW": -1.71, "RPBE": -1.54, "range": "0.40 eV, 23% of their mean size (0.23 eV without RPBE)", "signs": "agree"}, "rates": {"about": "By transition-state theory, at kT/h over the highest in free energy of the top and the two sides, with no tunnelling, diffusion or count of equivalent paths. Where two fragments meet, a constant is per site, and is to be multiplied by both coverages. The adsorbate's atoms vibrate harmonically on a rigid slab, with imaginary modes and those under 50 cm⁻¹ raised to that, which understates the entropy of what is loosely bound.", "°C": [200, 300, 400], "forward": {"rev-vdW-DF2_zero_point_change_to_the_top_eV": -0.02, "rev-vdW-DF2_prefactor_over_the_top_at_300_°C_per_s": "6.0e+12", "log10_rate_constant_per_s": {"rev-vdW-DF2": [11.8, 12.0, 12.1], "r²SCAN+rVV10": [10.4, 10.9, 11.2], "optB88-vdW": [11.5, 11.7, 11.9], "RPBE": [10.2, 10.7, 11.0], "range": [1.6, 1.3, 1.1], "range_without_RPBE": [1.4, 1.1, 0.9]}}, "backward": {"rev-vdW-DF2_zero_point_change_to_the_top_eV": -0.01, "rev-vdW-DF2_prefactor_over_the_top_at_300_°C_per_s": "5.0e+12", "log10_rate_constant_per_s": {"rev-vdW-DF2": [-7.6, -4.0, -1.5], "r²SCAN+rVV10": [-10.5, -6.4, -3.6], "optB88-vdW": [-7.0, -3.6, -1.1], "RPBE": [-6.4, -3.1, -0.7], "range": [4.1, 3.3, 2.9], "range_without_RPBE": [3.5, 2.8, 2.5]}}, "from_the_gas": {"about": "Of an ideal gas that is trapped at every collision, and then either leaves or takes this step, on 15 sites a nm².", "collisions_per_site_and_s_at_10_Pa": [3900.0, 3500.0, 3300.0], "log10_chance_per_collision": {"rev-vdW-DF2": [0.0, -0.1, -0.3], "r²SCAN+rVV10": [-0.1, -0.4, -0.8], "optB88-vdW": [0.0, 0.0, -0.1], "RPBE": [-11.0, -9.7, -8.8], "range": [11.0, 9.7, 8.7], "range_without_RPBE": [0.1, 0.4, 0.7]}}}, "in_rev-vdW-DF2": {"apart": {"SiFI3*": "no bond to the slab", "SiFI2*": "Si to 1 Ni; I to 1 Si", "I*": "I to 1 Si"}, "along_the_path": {"before": {"eV_against_the_top_on_the_structures_mesh": -0.08, "parting_Si2–I3_Å": 2.45, "bonded": "no bond to the slab"}, "top": {"eV_against_the_top_on_the_structures_mesh": 0.0, "parting_Si2–I3_Å": 2.58, "bonded": "I to 1 Ni and 1 Si; I to 1 Si"}, "after": {"eV_against_the_top_on_the_structures_mesh": -1.4, "parting_Si2–I3_Å": 4.81, "bonded": "Si to 1 Si; I to 1 Si (×2)"}}, "at_the_top": {"bonds_to_the_slab_Å": {"I3–Ni(s)": [2.84], "I3–Si(s)": [3.1], "I4–Si(s)": [2.97]}, "own_bonds_Å": {"F1–Si2": 1.61, "Si2–I3": 2.58, "Si2–I4": 2.57, "Si2–I5": 2.48}, "bader_charge_e": -0.13, "bader_charges_e": {"F1": -0.85, "Si2": 1.65, "I3": -0.25, "I4": -0.29, "I5": -0.39}, "work_function_eV": {"clean": 4.92, "with_it": 4.95}, "d_band_centre_of_the_bonded_atoms_when_clean_eV": -2.02, "largest_move_of_a_slab_atom_Å": 0.15, "wavenumbers_cm-1": "12i 16 21 27 30 46 62 66 84 107 120 170 311 368 831", "structure_Å": "F1 0.00 0.00 5.35; Si2 -0.10 -0.29 3.77; I3 -1.42 1.60 2.59; I4 2.19 -0.19 2.63; I5 -1.15 -2.50 3.42; Ni(s) -1.19 0.96 -0.17; Si(s) -1.81 3.25 0.00; Si(s) 3.53 -0.03 -0.02"}}, "notes": ["SiFI3* is taken as it lands from the gas, with no full bond from its Si to the slab. A form with one may be much lower, and may be the one in which it lands on another face.", "In RPBE the reactant lies above the free molecule at this structure, so that method's rates here mean little."], "run_times": ["a search for a fragment's poses with the learned potential PET-MAD (95 atoms): 589 s on 16 vCPUs (AMD EPYC).", "a search for a step's saddles with the learned potential PET-MAD (95 atoms): 1,891 s on 16 vCPUs (Intel Xeon).", "rev-vdW-DF2 search for a saddle and its ends in our DFT code, with the learned potential PET-MAD choosing the steps, 2 runs (95 atoms): 598 to 947 s each on 16 vCPUs (AMD EPYC).", "rev-vdW-DF2 relaxation of a slab in our DFT code (90 atoms): 40 s on 16 vCPUs (AMD EPYC).", "rev-vdW-DF2 single point on a slab in our DFT code, with a search for lower electronic states, 3 runs (90 to 95 atoms): 25 to 329 s each on 16 vCPUs (AMD EPYC).", "r²SCAN+rVV10 single point on a slab in our DFT code, with a search for lower electronic states, 2 runs (90 to 95 atoms): 140 to 171 s each on 16 vCPUs (AMD EPYC).", "optB88-vdW single point on a slab in our DFT code, with a search for lower electronic states, 2 runs (90 to 95 atoms): 38 to 110 s each on 16 vCPUs (AMD EPYC, Intel Xeon).", "RPBE single point on a slab in our DFT code, with a search for lower electronic states, 2 runs (90 to 95 atoms): 40 to 59 s each on 16 vCPUs (AMD EPYC).", "searches for saddles and their ends with a learned potential, and not DFT (95 atoms): 18 s on one shared H100.", "rev-vdW-DF2 force constants of an adsorbate by finite differences in our DFT code (95 atoms): 420 s on 16 vCPUs (AMD EPYC)."]}